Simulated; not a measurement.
{"formula": "Ag5Zn", "space_group": "P4/mmm", "property": "Bader charges", "method": {"name": "r²SCAN, with Bader's analysis of the density", "program": "our DFT code", "known_error": "In our tests on over 100 crystals, our DFT code's and VASP's mean charges of an element differed by 0.01 e in the median, and by about 0.3 e at most, in perchlorates, where our DFT code's match a calculation with all the electrons."}, "notes": ["Sites are numbered by element in the order of the structure's list, and are given only where an element's atoms differ by 0.05 e or more.", "A Bader charge is not an oxidation state: in a salt it's usually smaller, and in an alloy it also counts how the atoms share the space.", "Our own script averages the atoms' charges, and gives any maximum of the density on a bond between two like atoms of a non-metal or metalloid to those atoms.", "Electrons between the atoms, as in an electride, count as an atom's unless the density has a maximum there."], "values": {"mean_charges_e": {"Ag": -0.06, "Zn": 0.28}, "charges_of_unlike_sites_e": {"Ag1": 0.0, "Ag2": -0.13, "Ag3": -0.01}, "mean_basin_volumes_Å3": {"Ag": 17.4, "Zn": 13.3}}, "structure": {"cell": {"a": 2.914, "c": 11.798}, "sites": [["Ag", "1a", 0, 0, 0], ["Ag", "2g", 0, 0, 0.3466], ["Ag", "2h", 0.5, 0.5, 0.1725], ["Zn", "1d", 0.5, 0.5, 0.5]], "relaxed_in": "r²SCAN", "starting_structure": "a calculated one from the Alexandria database"}, "ground_state": {"method": "r²SCAN", "program": "our DFT code", "energy_above_hull_meV_per_atom": 7, "magnetic_order": "none"}, "run_times": {"this_property": ["Our DFT code, r²SCAN single point with Bader charges (6 atoms, 864 k-points): 17 s on 4 vCPUs (AMD EPYC)."]}}